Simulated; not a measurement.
{"formula": "NaCaVO4", "space_group": "Cmcm", "property": "lattice thermal conductivity", "of": {"temperature_K": 300}, "method": {"name": "the phonons' Boltzmann equation with three-phonon, four-phonon and isotope scattering, and wave-like tunnelling between branches, on forces from r²SCAN", "program": "The DFT code, phono3py 4.13 and FourPhonon 1.3, with our own scripts for the force constants", "known_error": "In our test of r²SCAN near 300 K on 7 crystals with such strongly damped phonons, it was typically a factor of 1.4 from the measured value, and mostly too low."}, "notes": ["The crystal is taken as perfectly ordered, and any mixing of its elements on one kind of site, as in a solid solution, would usually lower the conductivity, and greatly if their masses differ widely.", "The conductivity is a mean over directions, for the perfect lattice as it is at 0 K, whether or not that survives to this temperature.", "The force constants were fitted to the forces in 100 randomly displaced supercells, with Born charges found by perturbation theory with r²SCAN.", "The strongest bonds set the cubic forces' share, which says little of a loosely held atom.", "The carriers' medians are weighted by the heat that each mode carries, and that of the free path needn't be the product of the other two. These medians follow whichever modes still carry the heat, so more scattering can raise them.", "Branches are counted from the lowest at each wavevector.", "The phonons' mesh has 630 wavevectors, and a listed mode's share of the heat is that of all its equivalent wavevectors together. The modes nearest Γ also stand for the longer waves that the mesh misses, so their shares, and those of the lowest frequencies, depend on the mesh. The four-phonon rates are sampled at random, so the lifetime and share of a mode that is scattered mostly that way can be far off.", "Tunnelling between branches is in the conductivity, and is left out of the shares of the heat and of the medians.", "An element's sites are numbered in the order in which the structure lists them.", "Wavevectors q are in the reciprocal axes of the conventional cell. After ≡ comes the shortest equivalent one.", "The remaining notes are on the crystal's structure and ground state.", "In a chromate or an alkali metal's vanadate, the gap in r²SCAN can be too wide, as four were by 15 to 23% in our tests."], "caution": "Some of these results are doubtful; see the notes after them.", "structure": {"cell": {"a": 5.876, "b": 9.262, "c": 7.119}, "sites": [["Na", "4c", 0, 0.3204, 0.25], ["Ca", "4a", 0, 0, 0], ["V", "4c", 0, 0.6472, 0.25], ["O", "8f", 0, 0.2469, 0.5576], ["O", "8g", 0.2396, 0.5367, 0.25]], "relaxed_in": "r²SCAN", "starting_structure": "a calculated one from the Materials Project"}, "values": {"conductivity_W_per_m_K": 2.8, "conductivity_by_axis_W_per_m_K": {"a": 2.6, "b": 2.4, "c": 3.6}, "isotopically_pure_conductivity_W_per_m_K": 2.9, "conductivity_in_100_nm_grains_W_per_m_K": 2.5, "conductivity_by_axis_within_one_100_nm_grain_W_per_m_K": {"a": 2.2, "b": 2.0, "c": 3.1}, "frequency_below_which_heat_is_carried_in_100_nm_grains_cm-1": {"50%": 88, "90%": 264}, "percent_of_heat_by_the_lowest_three_branches_in_100_nm_grains": 50, "lattice_thermal_diffusivity_mm2_per_s": 1.2, "isochoric_heat_capacity_MJ_per_m3_K": 2.31, "heat_carriers": {"median_free_path_nm": 5.7, "median_speed_km_per_s": 3.1, "median_lifetime_ps": 1.8, "percent_of_heat_capacity_that_carries_half_the_heat": 1.9}, "frequency_below_which_heat_is_carried_cm-1": {"50%": 73, "90%": 243}, "percent_of_heat_by_frequency_cm-1": {"0 to 50": 33, "50 to 100": 31, "100 to 150": 14, "150 to 200": 8, "200 to 250": 4, "250 to 300": 3, "300 to 350": 0, "350 to 400": 1, "400 to 450": 1, "over 450": 4}, "percent_of_heat_by_branch": {"1": 17, "2": 25, "3": 16, "4": 4, "5": 5, "6": 4, "7 to 42": 28}, "modes_that_carry_the_most_heat": [{"branch": 1, "at": "q = (0, 0, 1/7)", "equivalent_wavevectors": 2, "frequency_cm-1": 24, "speed_km_per_s": 3.6, "lifetime_ps": 47, "percent_of_heat": 3.3}, {"branch": 3, "at": "q = (0, 1/5, 0)", "equivalent_wavevectors": 2, "frequency_cm-1": 50, "speed_km_per_s": 6.7, "lifetime_ps": 11, "percent_of_heat": 2.9}, {"branch": 2, "at": "q = (0, 1/5, 1/7)", "equivalent_wavevectors": 4, "frequency_cm-1": 36, "speed_km_per_s": 3.7, "lifetime_ps": 19, "percent_of_heat": 2.5}, {"branch": 2, "at": "q = (0, 1/5, 0)", "equivalent_wavevectors": 2, "frequency_cm-1": 25, "speed_km_per_s": 3.4, "lifetime_ps": 32, "percent_of_heat": 2.2}, {"branch": 3, "at": "q = (1/9, 0, 0)", "equivalent_wavevectors": 2, "frequency_cm-1": 43, "speed_km_per_s": 6.5, "lifetime_ps": 10, "percent_of_heat": 2.1}, {"branch": 2, "at": "q = (1/9, 1/5, 1/7)", "equivalent_wavevectors": 8, "frequency_cm-1": 47, "speed_km_per_s": 3.8, "lifetime_ps": 8.7, "percent_of_heat": 2.1}, {"branch": 2, "at": "q = (1/9, 0, 0)", "equivalent_wavevectors": 2, "frequency_cm-1": 24, "speed_km_per_s": 3.7, "lifetime_ps": 31, "percent_of_heat": 2.1}, {"branch": 2, "at": "q = (0, 0, 1/7)", "equivalent_wavevectors": 2, "frequency_cm-1": 24, "speed_km_per_s": 3.5, "lifetime_ps": 27, "percent_of_heat": 1.9}], "heat_capacity_weighted_anharmonic_linewidth_percent_of_frequency": 5.3, "cubic_forces_at_classical_thermal_displacements_percent_of_harmonic": 16, "four_phonon_percent_of_heat_carrying_phonons_scattering": 22, "tunnelling_percent_of_conductivity": 20}, "ground_state": {"method": "r²SCAN", "program": "dft", "energy_above_hull_meV_per_atom": 13, "magnetic_order": "none"}, "notes_on_the_results": {"notes": ["The conductivity would be 31% higher without four-phonon scattering, and 1% lower in the relaxation-time approximation.", "Our own correction for the longest sound waves, which phono3py's mesh samples poorly, gives 10% of the conductivity.", "The grains' walls are taken to scatter every phonon. The conductivity in grains includes 0.56 W/(m K) of tunnelling, which was calculated again with the walls' scattering added to the modes' widths. The values by axis within one grain include tunnelling.", "Tunnelling isn't calculated again for the mean values without four-phonon scattering and with one isotope of each element, but is held at 0.56 W/(m K).", "By the fitted force constants, the lowest optical mode at Γ is 59 cm⁻¹, moving the atoms mostly along a, with 52% of its kinetic energy on O (39% on O1 and 13% on O2) and 43% on Na; and the lowest mode of the waves that double the cell, at the zone-boundary point q = (1, 0, 0) ≡ (0, 1, 0), is 35 cm⁻¹, moving the atoms mostly along a, with 42% of its kinetic energy on Na, 27% on O (26% on O2) and 25% on Ca. Under 40 cm⁻¹ the fit can be off by tens of cm⁻¹, and can hide a weak instability. A mode can be low because its atoms are heavy, so these shares needn't show which atom is held most loosely.", "At 300 K its phonons are strongly damped. Heat then also shifts their frequencies, which is left out, and can change the value by a third or more.", "A separate calculation of its harmonic spectrum, by frozen waves, found no imaginary mode at its own wavevectors.", "The remaining notes are on the crystal's structure and ground state.", "The crystal lies 13 meV per atom above another structure of this formula, one built by analogy with a form of NaCaAsO₄, in space group Pnma."]}, "run_times": {"this_property": ["Drawing of randomly displaced supercells: 2 s on 4 vCPUs (AMD EPYC).", "r²SCAN single point, 70 runs: from 7 s (70 atoms, 4 k-points) to 19 s (70 atoms, 6 k-points) on 16 vCPUs, summing to 13 min.", "r²SCAN single point, 34 runs: from 15 s (56 atoms, 4 k-points) to 26 s (70 atoms, 3 k-points) on 4 vCPUs (AMD EPYC), summing to 11 min.", "r²SCAN DFPT permittivity and Born charges with their ground state (14 atoms, 48 k-points, further k-points of its own for the field's response): 8 s on 16 vCPUs (AMD EPYC).", "phono3py and FourPhonon, phonon Boltzmann transport with three-phonon scattering and randomly sampled four-phonon processes, after a fit of force constants to given forces (14 atoms, 630 three-phonon q-points): 4.7 min on 16 vCPUs (Intel Xeon).", "Together these used 5.6 vCPU-hours."]}}